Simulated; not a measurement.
{"formula": "AgHg2InBr4", "space_group": "P1", "property": "band gap", "method": {"name": "HSE06, without phonons or spin–orbit coupling, but for the values that name the coupling", "program": "dft", "known_error": "In our tests on 80 compounds of Cu or Ag, HSE06 missed the measured gap by 0.35 eV on average, and was usually too narrow."}, "notes": ["HSE06's band edges were sought on its k-mesh, at points where the ground state's bands lie at or near their edges, and where its own levels pointed to a narrower gap. So a place that symmetry doesn't fix is usually taken from those bands, and is only rough.", "The change that spin–orbit coupling makes to the gap is from HSE06 made self-consistent with it.", "Coordinates of k are in the reciprocal axes of the conventional cell."], "caution": "The crystal's structure or ground state is in some doubt; see the notes after the results.", "values": {"band_gap_eV": 1.5, "gap_type": "indirect, but nearly direct", "valence_top_at": "zone-boundary point k = (0, 0, 0.5)", "conduction_bottom_at": "near k = (0.07, −0.02, 0.44)", "least_direct_gap_eV": 1.51, "least_direct_gap_at": "zone-boundary point k = (0, 0, 0.5)", "band_gap_with_spin_orbit_eV": 1.42, "gap_type_with_spin_orbit": "indirect", "least_direct_gap_with_spin_orbit_eV": 1.46}, "structure": {"cell": {"a": 6.316, "b": 7.045, "c": 7.138, "alpha": 94.42, "beta": 116.46, "gamma": 112.22}, "sites": [["Ag", "1a", 0, 0, 0], ["Hg", "1a", 0.5011, 0.1594, 0.3756], ["Hg", "1a", 0.9115, 0.2591, 0.2334], ["In", "1a", 0.3511, 0.5715, -0.0848], ["Br", "1a", 0.2178, 0.1818, 0.7582], ["Br", "1a", 0.4517, 0.7853, 0.6691], ["Br", "1a", 0.7315, 0.7034, 0.299], ["Br", "1a", 0.9386, 0.5823, 0.8796]], "relaxed_in": "r²SCAN+rVV10", "starting_structure": "a calculated one from the Alexandria database"}, "ground_state": {"method": "r²SCAN+rVV10", "program": "dft", "energy_above_hull_meV_per_atom": 97, "band_gap_eV": 1.23, "band_gap_with_spin_orbit_eV": 1.15, "magnetic_order": "none"}, "notes_on_the_results": {"notes": ["At their nearest, the two edges' k-points lie 0.07 Å⁻¹ apart.", "The remaining notes are on the crystal's structure and ground state.", "The crystal's relaxation moved far from the starting structure."]}, "run_times": {"this_property": ["HSE06 single point with band energies, 2 runs (8 atoms): 18 s (3×3×3 k-mesh, bands at 2 k-points) and 44 s (72 k-points, bands at 3 k-points) on 16 vCPUs (Intel Xeon).", "HSE06+SOC single point with band energies (8 atoms, 3×3×3 k-mesh, bands at 2 k-points): 5.9 min on 16 vCPUs (Intel Xeon).", "Together these used 1.8 vCPU-hours."]}}